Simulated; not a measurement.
{"formula": "Na3LaMn3O3(AsO4)3", "space_group": "P6_3/m", "property": "magnetocrystalline anisotropy and orbital moments", "method": {"name": "r²SCAN with spin–orbit coupling, in the projected form, by second variation, without the spins' canting", "program": "dft", "known_error": "Our tests hardly cover such a crystal, and so don't give its error. r²SCAN has no unique form for spins that can tilt. On 60 random magnets with small cells, in the DFT code but with older PAW data and coarser k-meshes, the spin–orbit part in its multicollinear form, which we trust less, differed from the projected form's by a median of 21%, and had the other sign for 6."}, "notes": ["The anisotropy is for 0 K, and includes the dipolar energy. We haven't tested the orbital moments against measurements.", "An element's sites are numbered as they come in the structure.", "The remaining notes are on the crystal's structure and ground state.", "In our tests on oxides, the gap in r²SCAN with a U missed measured ones by 0.5 eV on average, and was about as often too wide as too narrow.", "r²SCAN+U can choose the wrong magnetic order, or give one to a crystal that really has none."], "caution": "Some of these results are doubtful; see the notes after them.", "values": {"anisotropy_constant_MJ_per_m3": -0.18, "anisotropy_energy_meV_per_magnetic_atom": -0.12, "easy_plane_at_right_angles_to": "c", "direction_is_clear_of_the_known_error": null, "field_that_turns_it_out_of_the_plane_T": 1.1, "spin_magnetisation_T": 0.42, "orbital_moments_μB": {"spins along c": {"Mn": -0.005, "O1": 0.002}, "spins along a": {"Mn": -0.011, "O1": 0.003}}}, "structure": {"cell": {"a": 11.192, "c": 6.071}, "sites": [["Na", "6h", 0.0981, 0.2591, 0.25], ["La", "2c", "1/3", "2/3", 0.25], ["Mn", "6g", 0.5, 0, 0], ["As", "6h", 0.395, 0.2137, 0.25], ["O", "6h", 0.0846, 0.611, 0.25], ["O", "6h", 0.2257, 0.1506, 0.25], ["O", "6h", 0.4192, 0.0764, 0.25], ["O", "12i", 0.1678, 0.4767, 0.5215]], "relaxed_in": "r²SCAN+U (U = 1.7 eV on Mn)", "starting_structure": "a measured one from the Crystallography Open Database"}, "ground_state": {"method": "r²SCAN+U", "program": "dft", "energy_above_hull_meV_per_atom": 0, "magnetic_order": "ferromagnetic"}, "notes_on_the_results": {"notes": ["These values may be far off, even in sign, since it is an insulator whose Mn has 4 of one spin's d orbitals, and none of the other's, over 80% full.", "Spin–orbit coupling is added to the collinear state by second variation. In r²SCAN the spin moments within atomic spheres are Mn 3.28, O3 0.07 μB. This calculation leaves out the U, so its moments and gap differ from the ground state's. Without spin–orbit coupling, and on a rough k-mesh, the gap is about 1.3 eV.", "The spins come out lying in the plane at right angles to c. Along c they cost 0.124 meV per magnetic atom more, so K = −0.181 MJ/m³. In our tests on insulators semilocal functionals have missed by as much as this K, so which direction is easiest is in some doubt.", "In meV per magnetic atom, the energy along a less that along c is made of −0.204 from spin–orbit coupling in second variation and +0.080 from the dipolar fields between the atoms (without a sample's shape). Half the change in each element's spin–orbit energy is Na +0.000, La +0.008, Mn −0.210, As −0.001, O −0.002. That splits what two elements cause together equally between them, and would add up to the first part if second order were exact.", "Orbital moments are means over a site's atoms, projected on orthogonalised (Löwdin) atomic orbitals, in second variation, and positive where parallel to the atom's spin.", "As a magnet it has no easy axis, and so no magnetic hardness.", "The dipolar part is summed over the spin density of the run without spin–orbit coupling. It leaves out each atom's field on itself, taking an atom to be all the points that lie nearest to it. With touching spheres as the atoms, it would be +0.072 meV per magnetic atom, in place of +0.080.", "In its projected form, r²SCAN sees the spin density only along the direction that is being tested, so a tilt of the spins away from that direction has no exchange field. Symmetry lets the spins cant when they lie along some of these directions. The projected form leaves out the energy of that canting, which can exceed the whole anisotropy, and reverse its sign. Second variation in the multicollinear form, which includes canting but can also give an ion a false anisotropy, above all one of spin ½, would make the whole energy along a less that along c −0.157 meV per magnetic atom, in place of −0.124.", "The finest k-mesh has 128 points, with a smearing of 0.05 eV. The directions are compared by their free energies at that smearing. The PAW data and the cutoff, of 594 eV, are the defaults of the DFT code."]}, "run_times": {"this_property": ["r²SCAN single point (50 atoms, 16 k-points, spin-polarised): 34 s on 16 vCPUs (Intel Xeon).", "NumPy and SciPy, dipolar sum over the spin density: 49 s on 16 vCPUs (Intel Xeon).", "r²SCAN single point with force-theorem magnetic anisotropy, continued from the converged state, 3 runs (50 atoms, 16 k-points, spin-polarised): from 1.8 min to 5.5 min (128-point k-mesh for the non-self-consistent bands) on 16 vCPUs (Intel Xeon), summing to 10 min.", "Together these used 3.2 vCPU-hours."]}}